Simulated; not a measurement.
{"property": "capture of carriers at a defect's level", "host": "α-Al₂O₃", "formula": "Al2O3", "space_group": "R-3c", "defect": "Hf on a site of Al next to Si on a site of Al", "symbol": "Hf_Al–Si_Al", "level": "(+2/+1)", "method": "Every value is calculated by DFT, and not measured, in our plane-wave PAW DFT code. Each is under its method's name: the screened hybrid HSE06; DD-r²SCAN, which is r²SCAN with a share of 1/ε∞ = 0.322 of unscreened exact exchange; the middle-range hybrid HISS; or plain r²SCAN, whose gap is too narrow. The cell has 190 sites, on r²SCAN's lattice, with one mean-value k-point and smooth cutoffs centred on 510 eV (HSE06 and HISS) and 540 eV (DD-r²SCAN and r²SCAN). Each charge's start came from a search of many sites, shapes and spins in r²SCAN and HSE06, on an earlier build. HSE06 relaxed those starts. To find two states that a downhill path joins, one charge's structure is then given the other charge and relaxed. Each method relaxed both states at those spins, and followed each along the line through the minima, with closed shells kept unpolarised. Lower electronic states were searched for at both minima's structures, and not at the other points. The points take a looser SCF tolerance than the default, which moved a test's energy by under 0.2 meV. Where the carrier leaves its orbital on the defect, the difference of the two curves is extended as a straight line. Levels have Kumagai and Oba's correction (Phys. Rev. B 89, 195205), and count from that method's own band edges. The ions beyond the cell are added, as a second vibration that a point charge displaces, to the relaxation energies, Huang–Rhys factors, light, barriers and cross-sections. Cross-sections follow Alkauskas, Yan and Van de Walle (Phys. Rev. B 90, 075202), on each method's anharmonic curves. All take HSE06's electron–phonon coupling with the bands within 26 meV of the edge, uncorrected for the cell's charge, and a point charge's Sommerfeld factor at HSE06's harmonic mean mass. That analysis is by our own code. There is no spin–orbit coupling, dispersion term, vibrational entropy or narrowing of the gap by vibrations.", "lab_check": {"result": "This kind missed most of the marks that were set before it was compared with measurements. Only its levels passed. The figures are HSE06's, mostly for Si, Ge and GaN, and no gate oxide or silicon nitride was checked.", "levels": "Passed in HSE06 and DD-r²SCAN, and missed in the other two. 55 of 57 were found, and missed by 0.13 eV on average (10% of the gap), and by up to 0.67. DD-r²SCAN's missed by 0.13, HISS's by 0.18 and r²SCAN's by 0.28. Differences within a host missed by 0.14 eV, which is 90% of their mean size, though those over 0.2 eV had the right sign in 93% of pairs. The only three in oxides (Ga₂O₃ and ZnO) were all about 0.4 eV too shallow (34 to 71% of their depth). HSE06's gaps of GaN and AlN are 8% too narrow, and the other hybrids' 5 to 16% too wide. Oxides' gaps may be further off.", "relaxation_energies": "Missed. 20 were too large by 0.17 eV on average (53% of the measured mean), as an offset and not a factor, and the other hybrids' were larger still. In GaN about 0.07 eV of that comes from how the measured ones are defined. Changes within a host were good to 28%, and those over 0.1 eV had the right sign in 96% of pairs. Ten phonon energies were 37% too low, largely as they leave out the ions beyond the cell.", "light": "Missed. All 16 energies were too low, by 0.45 eV on average (17%; DD-r²SCAN's missed by 12% and HISS's by 11%) and by up to 1.3 in ZnO, though changes over 0.2 eV within a host all had the right sign. Ten widths in GaN were within 11% on average, but their order was unreliable.", "cross_sections": "Missed badly. 30 of 44 got a value. The 16 that release under three times their relaxation energy were off by a median factor of 10, and by up to 10⁵. The other 14 were off by a median factor of about 6,000, and by up to 10¹⁰ or more, nearly all too low, as were all 7 at attractive centres.", "barriers": "Missed. The cross-sections' own had a value for only 11, which missed by 0.02 eV on average, or as much as their size. Of the 16 classical barriers on the curves, 8 were under 0.1 eV, and the rest were 0.12 to 2.3 eV. So a high barrier or a small cross-section here doesn't show that the real capture is slow."}, "known_error": "A random sample, of 69 levels of 25 defects, was repeated in HSE06 in a cell about twice as large, at one k-point. In gaps over 2 eV the levels moved by 0.3% of the gap on average, the relaxation energies by 1.5% of their mean and the barriers by 5% of theirs. In narrower gaps those were 1.3%, 7% and 27%, the last mostly in a few cases. Cross-sections typically moved under twofold, but at worst by over 10⁵ (in Ge). By the later, fuller set of those repeats, about one in nine distances between the minima, and one in seven Huang–Rhys factors, moved by 10% or more. Searching 26 crossings in all coordinates changed their barriers by about 20% of their mean, and lowered 5 by over 0.1 eV. In a small cell, VASP's HSE06 repeated 172 sums of the two relaxation energies to 0.3% of their mean in the wider gaps, and to 0.5% in the narrower. In one more it ended in another electronic state, and was 55% higher. A barrier that rests on an extended curve is rough. Searching 61 defects again, with three times the random moves, found a lower state at 7 of their 183 stable charges (4%).", "definitions": "Q is the mass-weighted distance along the straight line from the higher charge's minimum (x = 0) to the lower's (x = 1). A charge's relaxation energy is its energy at the other's structure above its own minimum. Its phonon energy is from the cell's curvature along Q about that minimum, and its Huang–Rhys factor counts the phonons in its relaxation. A barrier on the curves is the least classical energy at which the two states meet, with the carrier at its band's edge. Tunnelling or a crossing off the line can make a real activation energy far lower, and a repulsive centre's field adds to it. Marcus's is (released − λ)²/4λ, for the mean relaxation energy λ, where the two are within twofold. A capture is inverted if it releases more than the final charge's relaxation energy. Light's energies are vertical ones, between the level and that band's edge. They're given where they lie in the gap and both charges keep the carrier on the defect, and don't show that it glows. A width is at half height, for a Gaussian. It takes one vibration along the line for all those in the cell, and so is narrower than they would give wherever soft and stiff ones both take part. A cross-section is for direct capture by many phonons alone, into one final structure, and is the coefficient over √(3kT/m), with the density-of-states mass. It leaves out capture through excited or hydrogen-like states, other vibrations, Auger capture and light, so a real one can be far larger. The carrier is taken to be in its band, though many oxides trap holes by themselves. A host's atom between the sites, with an empty site beside it, has sometimes just swung aside by about 1 Å, with its bonds whole. A small v is a vacancy.", "notes_with_values_in_HSE06_unless_they_name_another_method": ["Some of these results are doubtful; see the notes after them."], "band_gap_eV": {"HSE06": 8.11, "DD-r²SCAN": 10.15, "HISS": 9.45, "r²SCAN": 7.15}, "level_above_valence_band_eV": {"HSE06": 6.19, "DD-r²SCAN": 7.21, "HISS": 6.84, "r²SCAN": 5.38}, "distance_between_the_minima_u½Å": {"HSE06": 1.86, "DD-r²SCAN": 1.84, "HISS": 1.51, "r²SCAN": 2.46}, "longest_move_of_an_atom_Å": {"HSE06": 0.14, "DD-r²SCAN": 0.14, "HISS": 0.12, "r²SCAN": 0.18}, "part_of_each_relaxation_energy_from_ions_beyond_the_cell_eV": 0.39, "states": [{"charge": 2, "net_spin_μB": 0, "structure_in_HSE06": "One Hf lies on a 6-fold site of Al, with 6 O at 1.97 to 2.12 Å. One Si lies on a 6-fold site of Al, with 6 O at 1.75 to 1.88 Å. Those two atoms are 3.29 Å apart.", "relaxation_energy_eV": {"HSE06": 1.32, "DD-r²SCAN": 1.39, "HISS": 1.29, "r²SCAN": 1.48}, "phonon_energy_meV": {"HSE06": 48, "DD-r²SCAN": 50, "HISS": 58, "r²SCAN": 39}, "Huang_Rhys_factor": {"HSE06": 23.0, "DD-r²SCAN": 23.0, "HISS": 19.0, "r²SCAN": 32.0}}, {"charge": 1, "net_spin_μB": 1, "structure_in_HSE06": "One Hf lies on a 6-fold site of Al, with 6 O at 1.99 to 2.18 Å. One Si lies on a 6-fold site of Al, with 6 O at 1.67 to 1.92 Å. Those two atoms are 3.32 Å apart.", "relaxation_energy_eV": {"HSE06": 1.17, "DD-r²SCAN": 1.24, "HISS": 1.22, "r²SCAN": 1.18}, "phonon_energy_meV": {"HSE06": 44, "DD-r²SCAN": 47, "HISS": 55, "r²SCAN": 37}, "Huang_Rhys_factor": {"HSE06": 21.0, "DD-r²SCAN": 22.0, "HISS": 19.0, "r²SCAN": 25.0}}], "electron_capture": {"reaction": "Hf_Al–Si_Al(+2) + e⁻ → Hf_Al–Si_Al(+1)", "centre": "attractive", "energy_released_eV": {"HSE06": 1.93, "DD-r²SCAN": 2.94, "HISS": 2.6, "r²SCAN": 1.77}, "barrier_rests_on_an_extended_curve_in": "HSE06, DD-r²SCAN, HISS and r²SCAN", "barrier_on_the_curves_eV": {"HSE06": 0.14, "DD-r²SCAN": 0.67, "HISS": 0.43, "r²SCAN": 0.1}, "Marcus's_barrier_eV": {"HSE06": 0.09, "DD-r²SCAN": 0.5, "HISS": 0.36, "r²SCAN": 0.04}, "emitted_light_eV": {"HSE06": 0.76, "DD-r²SCAN": 1.7, "HISS": 1.39, "r²SCAN": 0.58}, "its_width_at_0_K_eV": {"DD-r²SCAN": 0.65, "HISS": 0.69}, "absorbed_light_that_frees_the_carrier_eV": {"HSE06": 3.25, "DD-r²SCAN": 4.32, "HISS": 3.89, "r²SCAN": 3.25}, "doubts_on_the_cross_section": "With the coupling at Hf_Al–Si_Al(+2) instead, HSE06 gives 4.2e-17 cm². An attractive centre often captures much faster through its hydrogen-like states.", "direct_multiphonon_cross_section_at_300_K_cm²": {"HSE06": 1.3e-15, "DD-r²SCAN": 2.7e-19, "HISS": 9e-18, "r²SCAN": 5.4e-15}, "its_range_among_the_hybrids_in_decades": 3.7, "in_HSE06": {"coupling_eV_per_u½Å": 0.016, "coupling_taken_at": "Hf_Al–Si_Al(+1)", "Sommerfeld_factor_at_300_K": 20.0, "coefficient_at_300_K_cm³_per_s": 2.5e-08, "cross_section_cm²": {"150 K": 2e-15, "450 K": 1.3e-15}, "its_activation_energy_near_300_K_eV": -0.01}}, "hole_capture": {"reaction": "Hf_Al–Si_Al(+1) + h⁺ → Hf_Al–Si_Al(+2)", "centre": "repulsive", "energy_released_eV": {"HSE06": 6.19, "DD-r²SCAN": 7.21, "HISS": 6.84, "r²SCAN": 5.38}, "barrier_on_the_curves_eV": {"HSE06": "over 2.5", "DD-r²SCAN": "over 2.5", "HISS": "over 2.5", "r²SCAN": "over 2.5"}, "Marcus's_barrier_eV": {"HSE06": "over 2.5", "DD-r²SCAN": "over 2.5", "HISS": "over 2.5", "r²SCAN": "over 2.5"}, "emitted_light_eV": {"HSE06": 4.86, "DD-r²SCAN": 5.82, "HISS": 5.55, "r²SCAN": 3.9}, "its_width_at_0_K_eV": {"HSE06": 0.7, "DD-r²SCAN": 0.72, "HISS": 0.73, "r²SCAN": 0.7}, "absorbed_light_that_frees_the_carrier_eV": {"HSE06": 7.36, "DD-r²SCAN": 8.45, "HISS": 8.06, "r²SCAN": 6.57}, "doubts_on_the_cross_section": "In HSE06 the capture releases over three times its relaxation energy, where one vibration gives far too little, and other routes usually take over.", "direct_multiphonon_cross_section_at_300_K_cm²": {"HSE06": "under 1e-24", "DD-r²SCAN": "under 1e-24", "HISS": "under 1e-24", "r²SCAN": "under 1e-24"}, "in_HSE06": {"coupling_eV_per_u½Å": 0.0074, "coupling_taken_at": "Hf_Al–Si_Al(+2)", "Sommerfeld_factor_at_300_K": 0.0013}}, "agreement_between_methods": {"the_level_lies": {"in the gap's upper half": "HSE06, DD-r²SCAN, HISS and r²SCAN"}, "the_lower_barrier_on_the_curves_is": {"the electron's": "HSE06, DD-r²SCAN, HISS and r²SCAN"}, "the_electron's_capture_is": {"inverted": "HSE06, DD-r²SCAN, HISS and r²SCAN"}, "the_hole's_capture_is": {"inverted": "HSE06, DD-r²SCAN, HISS and r²SCAN"}, "range_of_λ_among_the_hybrids_as_percent_of_its_mean": 5}, "atoms_in_HSE06": {"orbital_that_takes_the_carrier": "By Löwdin's projections at x = 0.5 and one k-point, which can make like atoms differ, it has 78% on Hf1 (mostly d), and 0% on the half of the atoms that is furthest from the defect.", "bonds_and_near_distances_that_change_most_Å_from_+2_to_+1": ["O8–Hf1 1.978 → 2.091", "O1–Si1 1.749 → 1.670", "O1–Al2 1.964 → 1.888", "O1–Al3 2.191 → 2.265", "Al1–O9 2.038 → 1.966", "O1–Hf1 2.002 → 2.073"], "columns": "atom | place at x = 0, in Å from the defect's middle | move to x = 1, in Å | moments at x = 0 and 1, in μB | Bader charges likewise", "nearest_atoms": ["Hf1 | -1.22 0.72 0.84 | 0.06 0.07 0.03 | 0.00 0.61 | 2.75 2.23", "Si1 | 1.22 -0.72 -0.84 | 0.01 -0.03 -0.03 | 0.00 0.02 | 3.31 3.31", "O1 | 0.60 0.68 0.00 | 0.06 -0.06 -0.11 | 0.00 0.07 | -1.60 -1.66", "O2 | 2.73 -0.77 0.04 | 0.02 -0.02 -0.01 | 0.00 0.00 | -1.71 -1.71", "O3 | 0.31 -1.97 0.05 | 0.02 -0.03 -0.02 | 0.00 0.00 | -1.70 -1.71", "O4 | 1.87 -1.91 -2.02 | 0.02 -0.02 -0.01 | 0.00 0.00 | -1.71 -1.72", "O5 | 1.89 0.54 -2.05 | 0.03 -0.01 -0.06 | 0.00 0.00 | -1.71 -1.71", "O6 | -0.25 -0.67 -2.00 | 0.01 -0.03 -0.06 | 0.00 0.00 | -1.71 -1.71", "O7 | -2.22 2.23 0.07 | -0.02 0.02 -0.01 | 0.00 0.01 | -1.59 -1.62", "O8 | -2.02 -0.91 0.07 | 0.04 -0.03 -0.03 | 0.00 0.04 | -1.60 -1.66", "O9 | -0.42 1.98 2.31 | -0.01 0.05 0.13 | 0.00 0.05 | -1.63 -1.68", "O10 | -2.72 0.74 2.31 | -0.02 0.01 0.05 | 0.00 0.02 | -1.63 -1.66", "O11 | -0.50 -0.62 2.31 | 0.00 0.01 0.01 | 0.00 0.00 | -1.64 -1.65", "Al1 | -1.22 0.70 3.68 | -0.02 0.03 -0.01 | 0.00 0.01 | 2.59 2.59", "Al2 | 1.20 2.09 -1.23 | 0.01 -0.05 0.00 | 0.00 0.01 | 2.59 2.59", "Al3 | 1.27 2.15 1.49 | -0.08 -0.02 0.01 | 0.00 0.06 | 2.58 2.57"]}, "curves_in_HSE06": {"columns": "x | Q in u½Å | the cell's energy in eV above its own minimum, of Hf_Al–Si_Al(+2) | of Hf_Al–Si_Al(+1). Brackets mark a point that the curve leaves out, as one charge's electrons are changing their state there or before it, and a dash one that wasn't obtained.", "points": ["-1.63 | -3.04 | 2.608 | –", "-1.21 | -2.24 | 1.406 | –", "-0.79 | -1.48 | 0.604 | –", "-0.39 | -0.72 | 0.142 | (1.439)", "0.00 | 0.00 | 0.000 | 0.775", "0.25 | 0.47 | 0.059 | 0.441", "0.50 | 0.93 | 0.234 | 0.199", "0.75 | 1.40 | 0.525 | 0.050", "1.00 | 1.86 | 0.930 | 0.000", "1.42 | 2.64 | 1.860 | 0.147", "1.84 | 3.43 | 3.119 | 0.609", "2.26 | 4.22 | 4.698 | 1.408", "2.70 | 5.03 | 6.667 | 2.607"]}, "repeats": {"HSE06_in_80_sites_at_one_k_point": {"level_above_valence_band_eV": 6.28, "distance_u½Å": 1.47, "relaxation_energies_eV": [1.25, 1.16], "barriers_eV": {"electron": 0.1, "hole": "over 2.5"}, "sum_of_that_cell's_own_two_relaxation_energies_at_those_structures_eV": {"HSE06 in our DFT code": 1.363, "HSE06 in VASP 6.6.1, at 600 eV": 1.373, "the RPA on HSE06's orbitals, in our DFT code, for which one k-point is rough, above all in a narrow gap": 1.367}}, "HSE06_in_380_sites_at_one_k_point": {"level_above_valence_band_eV": 6.19, "distance_u½Å": 2.08, "relaxation_energies_eV": [1.36, 1.17], "barriers_eV": {"electron": 0.15, "hole": "over 2.5"}, "cross_sections_at_300_K_cm²": {"electron": 3.3e-14, "hole": "under 1e-24"}}, "electron's_barrier_in_HSE06_by_a_search_in_all_coordinates_eV": "0.13, by extrapolation"}, "host_crystal": {"primitive_cell_Å": ["-4.7596 0.0000 0.0000", "2.3798 -4.1219 0.0000", "-2.3798 1.3740 4.3321"], "supercell_matrix": [[-2, -3, -1], [0, 2, -1], [3, 0, -1]], "nearest_image_Å": 12.7, "means_over_directions_in_r²SCAN": {"optical_permittivity": 3.1, "static_permittivity": 10.1, "mean_longitudinal_optical_phonon_meV": 108}, "masses_of_one_band_and_valley_in_HSE06": {"electron": {"density_of_states": 0.38, "harmonic_mean": 0.38}, "hole": {"density_of_states": 2.1, "harmonic_mean": 0.9}}}, "notes_on_the_results": {"notes_with_values_in_HSE06_unless_they_name_another_method": ["This Hf_Al–Si_Al(+1) lies 0.08 eV above the lowest that was found at that charge, and so is metastable. The level between the two charges' lowest states is at 6.11 eV from the valence band's edge.", "Hf_Al–Si_Al(+1) is never the lowest charge (a negative U), by at least 0.64 eV: +2 and 0 are equal at 5.47 eV from the valence band's edge.", "In the search for starts this pair at +2 lay above its separated parts at every Fermi level, so there it isn't bound, and would last only while they can't move."]}, "run_times": ["HSE06 relaxation and search for lower electronic states in our DFT code, 4 runs (190 atoms): 23 to 36 s each on one H100.", "HSE06 in our DFT code: both charges' relaxations, the points of both curves, and the searches for lower electronic states, 3 runs (80 to 380 atoms): 93 to 503 s each on one H100.", "HSE06 relaxation of the perfect supercell, and band edges in the primitive cell, in our DFT code, 3 runs (80 to 380 atoms): 9 to 22 s each on one H200.", "HSE06 electron–phonon couplings with the band edges in our DFT code, 2 runs (190 to 380 atoms): 122 to 404 s each on one H100.", "DD-r²SCAN in our DFT code: both charges' relaxations, the points of both curves, and the searches for lower electronic states (190 atoms): 226 s on one H100.", "DD-r²SCAN relaxation of the perfect supercell, and band edges in the primitive cell, in our DFT code (190 atoms): 14 s on one H200.", "HISS in our DFT code: both charges' relaxations, the points of both curves, and the searches for lower electronic states (190 atoms): 261 s on one H100.", "HISS relaxation of the perfect supercell, and band edges in the primitive cell, in our DFT code (190 atoms): 28 s on one H200.", "r²SCAN in our DFT code: both charges' relaxations, the points of both curves, and the searches for lower electronic states (190 atoms): 692 s on 32 vCPUs (Intel Xeon 6975P-C).", "r²SCAN relaxation of the perfect supercell, and band edges in the primitive cell, in our DFT code (190 atoms): 12 s on 32 vCPUs (AMD EPYC).", "HSE06 search for the two states' crossing in all coordinates, in our DFT code (190 atoms): 413 s on one H100.", "two points in the RPA on HSE06's orbitals in our DFT code, in the small cell, 2 runs (80 atoms): 80 to 149 s each on one H100."]}